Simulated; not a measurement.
{"formula": "Fe2OF3", "space_group": "Amm2", "property": "electric field gradients and quadrupole couplings", "method": {"name": "r²SCAN+U (U = 2.5 eV on Fe)", "program": "dft", "known_error": "In our tests on 74 crystals, none a known magnet or with a U, 83 quadrupole couplings lay typically 10% from the measured ones, but small ones can be far off, and in four salts with nearly degenerate d orbitals Fe's Mössbauer splittings were mostly 1.6 to 3 times too large."}, "notes": ["The gradients are for atoms at rest. Vzz is the tensor's principal value of largest size. A coupling is the size of eQVzz/h, for the isotope's tabulated quadrupole moment Q (Stone, IAEA, INDC(NDS)-0833, 2021). A site's number counts its element's sites in the structure's order.", "The gradients are those of the magnetic state, whose order, uneven filling of the orbitals or slight distortion can give a site a gradient or an asymmetry that the structure's symmetry forbids. Where it makes a site's atoms differ, the largest is given. An NQR line leaves out the hyperfine field of that order, which would split it.", "The remaining notes are on the crystal's structure and ground state.", "In our tests on five chlorides and bromides, the gap in r²SCAN with a U was up to 1.5 eV too narrow. We have tested no fluoride, whose gap may be several eV too narrow.", "r²SCAN+U can choose the wrong magnetic order, or give one to a crystal that really has none."], "caution": "The crystal's structure or ground state is in some doubt; see the notes after the results.", "values": {"sites": {"Fe1": {"Vzz_1e21_V_per_m2": 14.3, "asymmetry": 0.01}, "Fe2": {"Vzz_1e21_V_per_m2": -7.22, "asymmetry": 0.33}, "O": {"Vzz_1e21_V_per_m2": -4.73, "asymmetry": 0.03, "Vzz_axis": "along b", "isotope": "17O", "quadrupole_coupling_size_MHz": 2.93, "highest_NQR_line_MHz": 0.879}, "F1": {"Vzz_1e21_V_per_m2": -7.78, "asymmetry": 0.38}, "F2": {"Vzz_1e21_V_per_m2": 7.43, "asymmetry": 0.8}}}, "structure": {"cell": {"a": 3.099, "b": 6.84, "c": 6.568}, "sites": [["Fe", "2a", 0, 0, 0], ["Fe", "2b", 0.5, 0, 0.4594], ["O", "2a", 0, 0, 0.2927], ["F", "2a", 0, 0, 0.6869], ["F", "4e", 0.5, 0.2115, 0.9887]], "relaxed_in": "r²SCAN+U (U = 2.5 eV on Fe)", "starting_structure": "a calculated one from the Alexandria database"}, "ground_state": {"method": "r²SCAN+U", "program": "dft", "energy_above_hull_meV_per_atom": 29, "magnetic_order": "ferrimagnetic"}, "notes_on_the_results": {"notes": ["By Löwdin's projections, O's p orbital along the axis of Vzz holds 1.81 electrons, and the two across it 1.70 each on average. These counts move charge from anions to cations, so they compare only between sites with like neighbours, and to about 0.03 electron. In our tests an imbalance of under 0.2 electron followed the gradient poorly.", "The remaining notes are on the crystal's structure and ground state.", "In rougher runs, whose k-points may differ, another magnetic order has nearly the lowest one's energy, and a gap in r²SCAN+U that is about 0.5 eV wider.", "The electrons with a U may settle in several states, and this is the lowest that a search found in this cell."]}, "run_times": {"this_property": ["r²SCAN+U single point with electric field gradients (6 atoms, 512 k-points, spin-polarised): 36 s on 4 vCPUs (AMD EPYC).", "r²SCAN+U single point (6 atoms, 512 k-points, spin-polarised): 43 s on 4 vCPUs (AMD EPYC).", "Together these used 5.3 vCPU-minutes."]}}